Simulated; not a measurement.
{"formula": "YMgCo", "space_group": "C2/m", "property": "relaxed structure and formation energy", "method": {"name": "r²SCAN", "program": "dft", "known_error": "On magnetic metals in our tests, it missed measured formation enthalpies by 0.08 eV per atom and volumes by 2% on average. Its competing phases and elements may have used any of our builds. Put on one zero, their energies agreed within 0.13 meV per atom in nine of ten, but about one magnetic run in fifty ended in another state."}, "notes": ["A learned potential took the relaxation's first steps, and DFT finished it. No distortion of lower symmetry was looked for, except any that an order of spins or orbitals brings, so the crystal may be unstable against one.", "The hull is built from a list of measured and predicted phases of these elements, in the same method. Most of those were relaxed by a learned potential and then loosely by DFT, which in a few left the potential's cell as it was.", "In our tests the cohesive energies of 22 transition metals missed by 0.4 eV per atom on average, and a compound carries its elements' errors in proportion.", "The states at the Fermi level are averaged over about 0.1 eV.", "The formation energy is relative to hcp Y (ferromagnetic in r²SCAN, unlike the real metal; the moments lower that metal by about 40 meV per Y atom), hcp Mg and ferromagnetic fcc Co (lower in r²SCAN than its usual form).", "r²SCAN puts the magnetic metals Cr, Fe and Co too low in energy beside many of their compounds, so one that has been made can seem unstable, most of all where that element is among its competing phases. In our tests, the formation energies of CoSb, Co₂P, Zr₂Co, HfCo₂, FeGe, FeSi and Cr₃Si lay about 0.1 to 0.2 eV per atom above measured ones, but those of Pt's alloys with Cr or Fe (CrPt₃, FePt, FePt₃ and Fe₃Pt) lay about as far below.", "r²SCAN can give a metal moments that are too large, or that the real one lacks, and can choose the wrong order."], "structure": {"cell": {"a": 13.108, "b": 3.833, "c": 5.314, "beta": 101.63}, "sites": [["Y", "4i", 0.1404, 0, 0.3302], ["Mg", "4i", 0.4194, 0, 0.2071], ["Co", "4i", 0.2351, 0, 0.892]], "relaxed_in": "r²SCAN", "before_relaxation": {"source": "a calculated one from the Alexandria database", "space_group": "C2/m", "cell": {"a": 13.1, "b": 3.795, "c": 5.274, "beta": 101.68}, "sites": [["Y", "4i", 0.1439, 0, 0.3319], ["Mg", "4i", 0.4181, 0, 0.2058], ["Co", "4i", 0.2349, 0, 0.8809]]}}, "values": {"formation_energy_eV_per_atom": -0.054, "energy_above_hull_meV_per_atom": 70, "cohesive_energy_eV_per_atom": 3.57, "band_gap_eV": 0.0, "states_at_fermi_level_per_eV_per_atom": 0.59, "unenhanced_sommerfeld_coefficient_mJ_per_K2_per_mol_of_atoms": 1.39, "density_g_per_cm3": 4.37, "volume_Å3_per_atom": 21.8, "magnetic_order": "antiferromagnetic", "kind_of_order_is_decided_in_this_method": true, "net_moment_μB_per_formula_unit": 0.0, "dimensions_of_bonding": 3, "is_polar": false, "nearest_neighbours_Å": {"Co–Co": 2.23, "Mg–Co": 2.65, "Y–Co": 2.85}, "neighbours": {"Y": "4 Co (1 at 2.85, 2 at 2.92 and 1 at 2.99 Å), 6 Mg (2 at 3.33, 2 at 3.40 and 2 at 3.42 Å) and 2 Y at 3.62 Å", "Mg": "3 Co (1 at 2.65 and 2 at 2.76 Å), 6 Y (2 at 3.33, 2 at 3.40 and 2 at 3.42 Å) and 2 Mg at 3.34 and 3.39 Å", "Co": "2 Co at 2.23 Å (119° apart), 3 Mg (1 at 2.65 and 2 at 2.76 Å) and 4 Y (1 at 2.85, 2 at 2.92 and 1 at 2.99 Å)"}, "lowest_mixture_of_other_formulas": [{"formula": "Y3Co8", "space_group": "Im-3m", "share_of_atoms": 0.458, "formation_energy_eV_per_atom": -0.14, "structure_is_by_analogy": true}, {"formula": "YMg2", "space_group": "P6_3/mmc", "share_of_atoms": 0.375, "formation_energy_eV_per_atom": -0.108, "structure_is_from": "the Materials Project"}, {"formula": "YMg", "space_group": "Pm-3m", "share_of_atoms": 0.167, "formation_energy_eV_per_atom": -0.112, "structure_is_from": "the Materials Project"}], "energy_above_that_mixture_meV_per_atom": 70}, "notes_on_the_results": {"notes": ["Another structure of this formula, one from Alexandria in space group Cmcm, lies 55 meV per atom below the crystal. That structure has a formation energy of −0.109 eV per atom and 22.0 Å³ per atom, and is listed with 6 atoms in its primitive cell. On its own mesh of k-points, that structure's gap is zero in r²SCAN."]}, "run_times": {"relaxation_and_ground_state": ["The learned potential PET-OMat, first guess at the structure, which DFT may not use (6 atoms): 10 s on 4 vCPUs (AMD EPYC).", "r²SCAN single point, 5 runs (6 atoms): from 12 s (360 k-points, light settings) to 51 s (384 k-points, spin-polarised, light settings) on 4 vCPUs (Intel Xeon), summing to 3.0 min.", "r²SCAN single point, 14 runs (spin-polarised): from 8 s (12 atoms, 192 k-points, light settings) to 32 s (12 atoms, 400 k-points) on 16 vCPUs, summing to 4.1 min.", "r²SCAN relaxation, 2 runs (spin-polarised): 12 s (12 atoms, 160 k-points, 6 steps) and 17 s (6 atoms, 315 k-points, 8 steps) on 16 vCPUs (AMD EPYC).", "r²SCAN single point with band energies (12 atoms, 400 k-points, bands at 241 k-points, spin-polarised): 56 s on 16 vCPUs (Intel Xeon).", "Together these used 1.7 vCPU-hours."]}}